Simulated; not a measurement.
{"formula": "LaRuGa", "space_group": "P4/nmm", "property": "optical response and colour of a metal", "method": {"name": "r²SCAN", "program": "dft", "known_error": "In our tests on 21 metals, its reflectance near 633 nm missed the measured one by 4 percentage points in the median, but by 19 to 28 in copper, TiN and AuAl₂, and in an earlier test by 38 in VN."}, "notes": ["The spectrum is that of independent particles, without local fields or spin–orbit coupling. The free electrons' damping isn't calculated, but taken as 0.1 eV. The transitions between bands are smeared by 0.1 eV, and their lifetimes, which would smooth peaks and dips, are left out.", "A reflectance is a flat surface's at normal incidence, and the colour is that of its mirror reflection in daylight. They and ε are means over polarisations. The film is free-standing and has that mean ε, and the sunlight is AM1.5G. The sphere is far smaller than the wavelength, and a value for a range is a mean over photon energy.", "r²SCAN misplaces the f levels of La, so the transitions from or to them are unreliable.", "The lowest plasmon is taken as the first energy at which ε₁ rises through zero with an ε₂ under 2, or under 5 if that zero is sharp. The strongest peak of energy loss can lie far higher. Over 8 eV ε₁ often grazes zero, so the plasmon can be many eV wide, and another zero could have counted. Its energy hasn't been tested against measurement."], "caution": "The crystal's structure or ground state is in some doubt; see the notes after the results.", "structure": {"origin_choice": 2, "cell": {"a": 4.491, "c": 6.828}, "sites": [["La", "2c", 0.25, 0.25, 0.2898], ["Ru", "2a", 0.75, 0.25, 0], ["Ga", "2c", 0.25, 0.25, 0.82]], "relaxed_in": "r²SCAN", "starting_structure": "a guess, made by putting other elements into another crystal's structure, and relaxing or resizing it with learned potentials"}, "values": {"unscreened_plasma_energy_of_free_electrons_eV": 2.15, "least_unscreened_plasma_energy_over_polarisations_eV": 2.02, "polarisation_of_plasmon_and_onset": "none, as they are those of the mean ε", "lowest_plasmon_eV": 12.64, "interband_onset_eV": null, "reflectance_percent": {"450 nm": 49, "550 nm": 55, "633 nm": 53, "650 nm": 52}, "permittivity_at_633_nm": {"ε1": 5.5, "ε2": 24}, "interband_ε2": {"0.5 eV": 42, "0.75 eV": 31, "1 eV": 22, "1.25 eV": 24, "1.5 eV": 22, "2 eV": 24, "3 eV": 15, "5 eV": 7.6}, "colour_CIELAB": {"L*": 78, "a*": -2, "b*": 5, "C*": 5}, "sunlight_absorbed_by_an_opaque_piece_percent": 48, "daylight_through_a_10_nm_film_percent": 22, "width_of_hyperbolic_range_eV": 0.0, "absorption_of_a_small_sphere_in_water_um2_per_um3": {"400 to 700 nm": 13, "700 to 1350 nm": 4.6}, "mean_interband_ε2_from_800_to_2500_nm": 28}, "ground_state": {"method": "r²SCAN", "program": "dft", "energy_above_hull_meV_per_atom": 0, "magnetic_order": "none"}, "notes_on_the_results": {"notes": ["The free electrons' plasma energy is 2.15 eV (2.2 across c and 2.0 along c). The mean ε₁ first rises through zero at 0.27 eV, but with an ε₂ of 50 that is too damped to count as a plasmon. The lowest zero that is sharp, or has little loss, is the plasmon at 12.64 eV.", "Up to 8 eV, the mean ε₂ of the transitions between bands has a local peak of 46 at 0.6 eV. It is already over 1 at 0.3 eV, the lowest energy that is looked at, so no onset is given. A clear window, in which it stays under 1 just above the plasmon, is looked for only where the plasmon lies under 5 eV.", "At 633 nm, by axis, ε is 2.6 + 30i across c and 11 + 13i along c. Depending on the polarisation, it reflects 59% across c and 41% along c, a contrast of 18 points.", "The absorption of a small sphere of it in water has no strong, clear peak between 0.5 and 5 eV, but rises to 67 μm² per μm³ by 5 eV. The sphere's plasmon needs ε₁ near −3.5 and a small ε₂.", "From 2.02 eV to 3.59 eV, ε₁ is negative for one polarisation and positive for another, and that is the widest of several such stretches. But to count as hyperbolic it has to be larger in size than ε₂ in both, and no such range is 0.05 eV wide. Within that stretch it comes nearest at 2.40 eV, where ε is −5.7 + 17i across c and 12 + 17i along c.", "The remaining notes are on the crystal's structure and ground state.", "Learned potentials relaxed some other structures of this formula and put them higher, and DFT didn't calculate them, so one may still be lower."]}, "run_times": {"this_property": ["r²SCAN single point with independent-particle optics (6 atoms, 490 k-points, 245-point k-mesh for the optics, 115 bands, k·p interpolation between the k-points): 60 s on 4 vCPUs (AMD EPYC)."]}}